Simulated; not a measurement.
{"formula": "ScGe0.5Si0.5", "space_group": "Cmcm", "property": "random alloy", "of": {"alloy": "ScGe1-xSix", "x": 0.5}, "method": {"name": "r²SCAN on a special quasirandom cell of 60 atoms, at 0 K and without the entropy of mixing", "program": "The DFT code, and icet 4.0 for the arrangement", "known_error": "We have no test on such alloys, and in our tests on six alloys of two metals, the mixing energy missed the measured or fitted one by 17 meV per atom on average, and by 48 in Cu–Au."}, "notes": ["Neither end member was found to have moments, and the cell was calculated without spin.", "The distances are means over each shared site's 9 nearest atoms."], "caution": "Some of these results are doubtful; see the notes after them.", "values": {"mixing_energy_meV_per_atom": 5.3, "interaction_parameter_eV_per_shared_site": 0.043, "formation_energy_eV_per_atom": -0.877, "density_g_per_cm3": 4.26, "volume_Å3_per_atom": 18.56, "volume_above_vegards_law_percent": -0.1, "mean_nearest_neighbour_distances_Å": {"Sc–Ge": 2.85, "Sc–Si": 2.83, "Ge–Ge": 2.59, "Ge–Si": 2.51, "Si–Si": 2.45}}, "structure": {"cell": {"a": 4.007, "b": 9.98, "c": 3.712}, "sites": [["Sc", "4c", 0, 0.1378, 0.25], [{"Ge": 0.5, "Si": 0.5}, "4c", 0, 0.415, 0.25]], "relaxed_in": "r²SCAN", "starting_structure": "one between the relaxed ScGe and ScSi, both begun in the structure of ScGe, which is a calculated one from the Materials Project"}, "ground_state": {"method": "r²SCAN", "program": "dft", "energy_above_hull_meV_per_atom": 5}, "notes_on_the_results": {"notes": ["The mixing energy takes the end members on the cell's own k-points, and would be 5.4 meV per atom with them on their usual meshes. In our tests on small cells of metals, the k-points left errors of up to 4 meV per atom in the mixing energy.", "The structure is the supercell's average, in ScGe's symmetry, and the atoms lie up to 0.05 Å from its sites. A learned potential took the relaxation's first steps, and DFT finished it.", "The formation energy is relative to hcp Sc (ferromagnetic in r²SCAN, unlike the real metal; the moments lower it by about 40 meV per atom), diamond Ge and diamond Si.", "Another structure of this formula, one from Alexandria in space group P2_1/m, lies 3 meV per atom above the crystal, which counts as a tie, and has nearly the same volume."]}, "run_times": {"this_property": ["r²SCAN single point, 15 runs: from 2 s (4 atoms, 540 k-points, light settings) to 23 s (8 atoms, 224 k-points, spin-polarised, light settings) on 4 vCPUs, summing to 2.9 min.", "r²SCAN single point, 4 runs: from 7 s (4 atoms, 1,350 k-points) to 5.9 min (60 atoms, 90 k-points) on 16 vCPUs, summing to 6.6 min.", "r²SCAN relaxation, 2 runs (4 atoms, 480 k-points): 17 s (7 steps) and 31 s (5 steps) on 4 vCPUs (AMD EPYC).", "r²SCAN relaxation, 3 runs: from 31 s (4 atoms, 2,880 k-points, 6 steps) to 14 min (60 atoms, 48 k-points, 5 steps) on 16 vCPUs, summing to 15 min.", "r²SCAN single point with band energies, 2 runs (4 atoms): 7 s (560 k-points, bands at 491 k-points) and 14 s (576 k-points, bands at 462 k-points) on 4 vCPUs (AMD EPYC).", "The learned potential PET-MAD, first guess at the structure, which DFT may not use (4 atoms): 10 s on 4 vCPUs (Intel Xeon).", "The learned potential PET-MAD, relaxations of the shaken end members, with the choice of their supercell (60 atoms): 28 s on 4 vCPUs (Intel Xeon).", "icet and the learned potential PET-MAD, search for a special quasirandom structure, and its relaxation to start DFT from (60 atoms): 24 s on 4 vCPUs (Intel Xeon).", "Together these used 6.2 vCPU-hours.", "Its runs, timed or not, include those on its pure end members."]}}